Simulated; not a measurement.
{"formula": "HfNiGe2", "space_group": "P4/nmm", "property": "electric field gradients and quadrupole couplings", "method": {"name": "r²SCAN", "program": "our DFT code", "known_error": "In our tests on 74 crystals, 83 quadrupole couplings of various elements lay typically 10% from the measured ones, and within 25% four times in five, though small ones can be far off."}, "notes": ["The gradients are for atoms at rest. Vzz is the tensor's principal value of largest size. A coupling is the size of eQVzz/h, for the isotope's tabulated quadrupole moment Q (Stone, IAEA, INDC(NDS)-0833, 2021). A site's number counts its element's sites in the structure's order.", "Spin–orbit coupling is left out, which can move the gradients at and beside Hf. In our tests it moved some heavy elements' by next to nothing, and Bi's in Bi₂Se₃ by over half.", "The gradient at Ni is less sure than the known error says. In our repeats of gradients over 0.3 × 10²¹ V/m² that passed our other checks, our DFT code's and VASP's sizes differed by over a quarter at 17 of 48 sites of Ni and 12 of 44 of Ir, against 4% of all others."], "caution": "Some of these results are doubtful; see the notes after them.", "structure": {"origin_choice": 2, "cell": {"a": 3.792, "c": 8.782}, "sites": [["Hf", "2c", 0.25, 0.25, 0.2545], ["Ni", "2a", 0.75, 0.25, 0], ["Ge", "2b", 0.75, 0.25, 0.5], ["Ge", "2c", 0.25, 0.25, 0.8385]], "relaxed_in": "r²SCAN", "starting_structure": "a calculated one from the Alexandria database"}, "values": {"sites": {"Hf": {"Vzz_1e21_V_per_m2": -6.31, "asymmetry": 0.0, "isotope": "177Hf", "quadrupole_coupling_size_MHz": 514, "highest_NQR_line_MHz": 110}, "Ni": {"Vzz_1e21_V_per_m2": 2.75, "asymmetry": 0.0, "isotope": "61Ni", "quadrupole_coupling_size_MHz": 10.8, "highest_NQR_line_MHz": 5.39}, "Ge1": {"Vzz_1e21_V_per_m2": -13.2, "asymmetry": 0.0, "Vzz_axis": "along c", "isotope": "73Ge", "quadrupole_coupling_size_MHz": 62.6, "highest_NQR_line_MHz": 10.4}, "Ge2": {"Vzz_1e21_V_per_m2": 7.32, "asymmetry": 0.0, "Vzz_axis": "along c", "isotope": "73Ge", "quadrupole_coupling_size_MHz": 34.7, "highest_NQR_line_MHz": 5.79}}}, "ground_state": {"method": "r²SCAN", "program": "our DFT code", "energy_above_hull_meV_per_atom": 90, "magnetic_order": "none"}, "notes_on_the_results": {"notes": ["By Löwdin's projections, Ge1's p orbital along the axis of Vzz holds 1.11 electrons, and the two across it 0.83 each on average; Ge2's p orbital along the axis of Vzz holds 0.97 electrons, and the two across it 1.09 each on average. These counts move charge from anions to cations, so they compare only between sites with like neighbours, and to about 0.03 electron. In our tests such counts followed large changes of a gradient, but not always those of about 10%.", "At Hf and Ni, a coarser mesh of k-points may change the gradient by up to a quarter, or by 0.04 × 10²¹ V/m² where it is small."]}, "run_times": {"this_property": ["Our DFT code, r²SCAN single point with electric field gradients (8 atoms, 3,072 k-points): 19 s on 16 vCPUs (AMD EPYC).", "Our DFT code, r²SCAN single point with electric field gradients (8 atoms, 1,440 k-points): 38 s on 4 vCPUs (AMD EPYC).", "Our DFT code, r²SCAN single point (8 atoms, 648 k-points): 28 s on 4 vCPUs (AMD EPYC).", "Together these used 9.5 vCPU-minutes."]}}